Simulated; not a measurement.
{"formula": "Rb2Sc2HfS6", "space_group": "C2/m", "property": "spin–orbit splittings at the band edges", "method": {"name": "r²SCAN with spin–orbit coupling", "program": "dft", "known_error": "In our tests on 11 semiconductors with no atom heavier than tellurium, r²SCAN's split-off energies were typically 5% under the measured ones (in Carrier and Wei, arXiv:cond-mat/0403409), while its gaps are usually too narrow, and its spin splittings have had only one test against measurement (Sakano et al., arXiv:1205.3005)."}, "notes": ["The bands, and so the gap, were made self-consistent with spin–orbit coupling, with no atom moved.", "The crystal has an inversion, which with time reversal keeps every level twofold, so no band's spins are split.", "Coordinates of k are in the reciprocal axes of the conventional cell.", "The remaining notes are on the crystal's structure and ground state.", "The gap in r²SCAN+rVV10 is typically 20 to 30% too narrow, by our tests."], "structure": {"cell": {"a": 6.467, "b": 11.2, "c": 8.055, "beta": 105.79}, "sites": [["Rb", "4g", 0, 0.168, 0], ["Sc", "4h", 0, 0.3332, 0.5], ["Hf", "2c", 0, 0, 0.5], ["S", "4i", 0.2677, 0, 0.3177], ["S", "8j", 0.2268, 0.1637, 0.6827]], "relaxed_in": "r²SCAN+rVV10", "starting_structure": "a calculated one from the Alexandria database"}, "values": {"r²SCAN_gap_without_the_coupling_eV": 1.98, "r²SCAN_gap_with_the_coupling_eV": 1.94, "valence_top_at": "Γ", "conduction_bottom_at": "zone-boundary point k = (0, 1, 0)", "valence_spin_splitting_meV": 0, "valence_spin_splitting_coefficient_α_eV_Å": 0, "conduction_spin_splitting_meV": 0, "conduction_spin_splitting_coefficient_α_eV_Å": 0}, "ground_state": {"method": "r²SCAN+rVV10", "program": "dft", "energy_above_hull_meV_per_atom": 0, "magnetic_order": "none"}, "notes_on_the_results": {"notes": ["Without the coupling, neither edge is a threefold level that lies clear of the other bands, so no split-off energy is given."]}, "run_times": {"this_property": ["r²SCAN single point, 2 runs (11 atoms): 4 s (36 k-points) and 10 s (180 k-points) on 4 vCPUs (AMD EPYC).", "r²SCAN single point with band energies (11 atoms, 36 k-points, bands at 83 k-points): 7 s on 16 vCPUs (AMD EPYC).", "r²SCAN single point with band energies, 2 runs (11 atoms, 36 k-points): 6 s (bands at 15 k-points) and 9 s (bands at 36 k-points) on 4 vCPUs (AMD EPYC).", "r²SCAN+SOC single point with band energies (11 atoms, 36 k-points, with a search for the band edges over many further k-points): 11 s on 16 vCPUs (AMD EPYC).", "Together these used 6.7 vCPU-minutes."]}}